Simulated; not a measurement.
{"formula": "ScMnZn11", "space_group": "C2/m", "property": "electric field gradients and quadrupole couplings", "method": {"name": "r²SCAN", "program": "dft", "known_error": "In our tests on 74 crystals, none a known magnet or with a U, 83 quadrupole couplings lay typically 10% from the measured ones, but small ones can be far off, and in four salts with nearly degenerate d orbitals Fe's Mössbauer splittings were mostly 1.6 to 3 times too large."}, "notes": ["The gradients are for atoms at rest. Vzz is the tensor's principal value of largest size. A coupling is the size of eQVzz/h, for the isotope's tabulated quadrupole moment Q (Stone, IAEA, INDC(NDS)-0833, 2021). A site's number counts its element's sites in the structure's order.", "At Mn, Zn1, Zn2, Zn3 and Zn4, a coarser mesh of k-points may change the gradient by up to a quarter, or by 0.04 × 10²¹ V/m² where it is small.", "The remaining notes are on the crystal's structure and ground state.", "r²SCAN can give a metal moments that are too large, or that the real one lacks, and can choose the wrong order."], "caution": "Some of these results are doubtful; see the notes after them.", "structure": {"cell": {"a": 5.09, "b": 12.307, "c": 6.63, "beta": 111.85}, "sites": [["Sc", "2a", 0, 0, 0], ["Mn", "2c", 0, 0, 0.5], ["Zn", "2d", 0, 0.5, 0.5], ["Zn", "4e", 0.25, 0.25, 0], ["Zn", "8j", 0.1087, 0.3924, 0.214], ["Zn", "8j", 0.1653, 0.1746, 0.3507]], "relaxed_in": "r²SCAN", "starting_structure": "a calculated one from the Alexandria database"}, "values": {"sites": {"Sc": {"Vzz_1e21_V_per_m2": -1.7, "asymmetry": 0.67, "Vzz_axis": "along c (towards a neighbouring Mn)", "isotope": "45Sc", "quadrupole_coupling_size_MHz": 9.06, "highest_NQR_line_MHz": 1.85}, "Mn": {"Vzz_1e21_V_per_m2": -1.52, "asymmetry": 0.57, "isotope": "55Mn", "quadrupole_coupling_size_MHz": 12.1, "highest_NQR_line_MHz": 3.43}, "Zn1": {"Vzz_1e21_V_per_m2": -4.33, "asymmetry": 0.49, "isotope": "67Zn", "quadrupole_coupling_size_MHz": 12.8, "highest_NQR_line_MHz": 3.67}, "Zn2": {"Vzz_1e21_V_per_m2": 1.65, "asymmetry": 0.85, "isotope": "67Zn", "quadrupole_coupling_size_MHz": 4.86, "highest_NQR_line_MHz": 1.32}, "Zn3": {"Vzz_1e21_V_per_m2": -2.89, "asymmetry": 0.67, "isotope": "67Zn", "quadrupole_coupling_size_MHz": 8.52, "highest_NQR_line_MHz": 2.38}, "Zn4": {"Vzz_1e21_V_per_m2": 3.38, "asymmetry": 0.4, "isotope": "67Zn", "quadrupole_coupling_size_MHz": 9.97, "highest_NQR_line_MHz": 2.91}}}, "ground_state": {"method": "r²SCAN", "program": "dft", "energy_above_hull_meV_per_atom": 24, "magnetic_order": "antiferromagnetic"}, "notes_on_the_results": {"notes": ["The gradients are those of the magnetic state, whose order, uneven filling of the orbitals or slight distortion can give a site a gradient or an asymmetry that the structure's symmetry forbids. Where it makes a site's atoms differ, the largest is given. Vzz runs from −1.49 to +1.65 at Zn2 and from −2.89 to −2.79 at Zn3. An NQR line leaves out the hyperfine field of that order, which would split it.", "Where the asymmetry is near 1, Vzz's sign and axis say little.", "The remaining notes are on the crystal's structure and ground state.", "A non-collinear magnetic order, of which none was calculated, is likely to be lower."]}, "run_times": {"this_property": ["r²SCAN single point with electric field gradients, 2 runs (26 atoms, spin-polarised): 68 s (144 k-points) and 3.8 min (280 k-points) on 16 vCPUs (AMD EPYC)."]}}